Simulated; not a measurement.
{"formula": "TiRh", "space_group": "P4/mmm", "property": "sound speeds, the Debye temperature, and rough estimates of the thermal conductivity", "method": {"name": "Christoffel's equation for sound, starting from the crystal as relaxed in revPBE", "program": "dft", "run_in": "revPBE", "by_quantity": ["Debye temperature, longitudinal speed of sound, transverse speed of sound: revPBE, from the elastic constants"], "in_general": "The elastic constants, from strained cells in the ground state's own method, give the speeds and the Debye temperature. Cahill's model gives the conductivity of a glass, and Slack's formula a rough one for the crystal, with no scattering calculated and the anharmonicity guessed from Poisson's ratio. In our test on 51 measured crystals, with r²SCAN's elastic constants, Slack's was typically off by a factor of 2.6, either way. The ground state's own program gives the stresses. Our own scripts fit the elastic constants to them, and apply the published formulas."}, "values": {"longitudinal_sound_speed_of_a_polycrystal_in_km/s": 5.47, "shear_sound_speed_of_a_polycrystal_in_km/s": 2.42, "Debye_mean_of_the_sound_speeds_in_km/s": 2.73, "highest_sound_speed_in_any_direction_in_km/s": 5.53, "lowest_sound_speed_in_any_direction_in_km/s": 2.25, "acoustic_impedance_of_a_polycrystal_in_MRayl": 45.0, "Debye_temperature_from_the_elastic_constants_in_K": 327, "least_lattice_thermal_conductivity_at_300_K_by_Cahill's_model_in_W/(m_K)": 0.83, "lattice_thermal_conductivity_at_300_K_by_Slack's_formula_in_W/(m_K)": null}, "structure": {"cell": {"a": 2.983, "c": 3.421}, "sites": [["Ti", "1a", 0, 0, 0], ["Rh", "1d", 0.5, 0.5, 0.5]], "relaxed_in": "revPBE", "starting_structure": "a calculated one from the Materials Project"}, "notes_on_the_results": {"notes": ["Sound, from the elastic constants by the DFT code's revPBE: in a polycrystal 5.47 km/s lengthwise and 2.42 in shear, from a bulk modulus of 182 GPa, a shear modulus of 48.0 GPa and a density of 8.23 g/cm³. Its acoustic impedance is 45.0 MRayl.", "The three waves' speeds in km/s are 5.51, 2.45 and 2.36 along a; 5.42, 2.45 and 2.45 along c. Over all directions they range from 2.25 to 5.53.", "Debye temperature: 327 K, from a mean speed of 2.73 km/s, which is over the single crystal's directions and weights the slowest waves most.", "Cahill's model gives 0.83 W/(m K) at 300 K for the conductivity that its lattice would have as a glass, which is roughly the least that it could have.", "In revPBE it is a metal, whose electrons carry and scatter heat, so Slack's estimate is left out."]}, "run_times": {"this_calculation": ["revPBE relaxation in a fixed cell for the elastic constants, 4 runs (2 atoms, 17,496 k-points, 1 step): 6 to 10 s each on 16 vCPUs (AMD EPYC), summing to 32 s."]}}